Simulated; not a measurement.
{"material": "amorphous SiO₂/largely crystalline HfO₂ with an oxide layer of Ce, at 10.9×10¹⁴ cations/cm²", "family": "thinner and thicker dipole layers between amorphous silica and largely crystalline hafnia", "design": {"dopant": "Ce", "codopant": null, "share": 50, "cations": 12}, "added_cations_1e14_per_cm2": {"Ce": 10.88}, "method": "Learned potentials made this structure. NEP89 quenched the two films, and PET-MAD relaxed them, and then, with every mass set to 25 u, melted the middle of the stack at 5000 K, held it at 3200 K for 4.5 ps, cooled it to 1400 K in 9 ps and then to 100 K, and relaxed it. r²SCAN at 500 eV (PAW, Γ point, dipole correction) then relaxed it for up to 12 steps, towards 0.12 eV/Å. Atoms tagged 0 stayed where the potentials put them, and those tagged 2 moved as one body. The undoped stacks' and crystalline oxides' values were calculated beforehand in the DFT code, with the same PAW files. A threshold shift is the vacuum step of a blank, which is the same stack with a layer of HfO₂, less this stack's. The blank's layer has as many cations as this one. What HSE06 adds to the blank is taken from a blank with eight. No cell was tested for whether bonds still join the silica to the hafnia.", "check_against_measurements": "At this dose the method failed its check. With La, Al and Y, mean shifts from the blank were 0.37 V off, where predicting no shift gives 0.29, though the three came out in the measured order. From the stack with no layer, which wasn't the check's zero, they were 0.20 V off. The measured values were interpolated or scaled from other doses, and the other elements and quantities are unchecked at this one. No measured shift was compared for Ce.", "limits": "There is no silicon channel, gate metal or fixed charge, and the layer was put at the interface by hand. The potentials have no explicit long-range electrostatics. PET-MAD's energies favour large dipoles more than r²SCAN's do, so it probably exaggerates differences between layers. The slab's free faces can set its gap. The melt's height is fixed by an assumed volume for each oxide, which the added thickness mostly repeats.", "note": "This is one small glass. Its step scatters from glass to glass by 0.6 to 1.2 V, depending on the layer, so only the mean of many is a prediction. A state's shares are as the DFT code divides it among the atoms, and another division would give other shares.", "zero_of_the_shifts": "The blank only adds HfO₂ to HfO₂, which should shift nothing, yet its vacuum step lies 0.41 ± 0.05 V from that of the stack with no layer, for an unknown cause. So the zero of these shifts is unsure by about that much, and those from the blank were mostly more negative than the measured ones.", "threshold_shift_of_all_cells_V": {"mean": -0.742, "standard_error": 0.063, "cells": 125, "mean_from_the_stack_with_no_layer": -0.341}, "r2SCAN": {"vacuum_step_hafnia_less_silica_eV": -0.742, "slab_gap_eV": 0.654, "highest_filled_state_shares": {"Si": 0.0, "O": 0.95, "Hf": 0.04, "Ce": 0.02}, "lowest_empty_state_shares": {"Si": 0.0, "O": 0.03, "Hf": 0.0, "Ce": 0.96}, "threshold_shift_V": -0.573, "largest_force_left_eV_per_angstrom": 0.672, "dopants": {"Ce": {"effective_coordination_number": 5.27, "oxygen_bond_angstrom": 2.251, "share_of_its_oxygens_on_Si": 0.36, "share_of_its_oxygens_on_Hf": 0.5}}, "Si_O_Si_bridges": 39, "oxygens_on_one_Si": 18, "O_O_bonds": 0}, "structure_from_the_learned_potentials": {"cell_angstrom": [10.5, 10.5, 31.0], "elements": "Si Si Si Si O Si O O O O O O O O Si O Si O O O O Si Si O Si O Si Si O Si O Si O O Si O O Si Si O Si O O O Si O Si O O O O O O O O Si O O O Si O O O O O O Si O O O Si O O O O Hf Hf Hf O O Hf O Hf O Hf O O Hf O O Hf Hf O O Hf Hf O O Hf Hf O O O O Hf O O Hf O Hf O O Hf O O O O O O O Hf O O O O Hf Hf O O O O O Hf Hf O O O O O O O O Hf Hf O O Ce O O Ce O Ce O O Ce O Ce O O O O Ce O O Ce O O O O Ce O O O Ce O O Ce Ce Ce O", "tags": "101101010100101010011001100100000010100100011100110111110010110101011110122222222111122111122121111111221112212121212212111211212211122212122222111111111111111111111111111111111111", "positions_angstrom": [[7.072, 10.366, 10.65], [0.029, 0.477, 6.388], [3.203, 4.63, 12.253], [1.345, 1.029, 10.029], [0.359, 4.674, 5.749], [9.964, 3.455, 10.827], [9.82, 3.483, 7.771], [4.532, 8.03, 14.096], [0.684, 6.24, 7.959], [8.74, 9.464, 12.919], [0.181, 1.954, 5.737], [3.672, 9.9, 8.04], [10.404, 7.395, 10.27], [10.15, 7.222, 5.76], [4.633, 3.891, 9.751], [7.643, 7.976, 5.838], [10.337, 6.069, 9.359], [6.54, 6.491, 7.636], [8.519, 3.264, 5.468], [5.955, 10.487, 9.454], [2.151, 0.727, 11.398], [5.299, 6.483, 8.648], [2.772, 0.63, 7.439], [10.239, 6.619, 13.016], [7.222, 8.844, 13.04], [7.267, 3.893, 7.69], [9.726, 9.904, 8.909], [1.341, 8.501, 15.459], [4.418, 3.445, 8.139], [9.18, 8.419, 6.264], [9.658, 9.838, 5.589], [4.358, 3.107, 6.569], [4.987, 6.878, 5.557], [2.139, 1.494, 8.667], [6.154, 1.495, 17.704], [1.559, 10.446, 6.597], [4.25, 0.293, 12.85], [0.732, 6.16, 6.329], [6.57, 6.749, 6.048], [5.257, 7.992, 9.174], [3.713, 6.039, 6.22], [9.44, 8.628, 7.884], [3.912, 6.239, 7.824], [5.494, 2.908, 10.672], [4.692, 9.48, 9.246], [6.278, 1.292, 19.311], [8.556, 4.02, 8.645], [9.779, 0.637, 7.833], [6.557, 9.122, 11.588], [8.207, 1.925, 14.698], [2.232, 6.563, 5.827], [3.269, 4.226, 10.658], [5.433, 5.332, 9.742], [3.281, 6.274, 12.426], [8.533, 3.256, 10.048], [3.17, 7.517, 13.449], [7.074, 5.351, 5.397], [8.817, 5.601, 8.968], [7.304, 7.267, 13.349], [9.993, 3.36, 6.16], [1.876, 4.202, 13.098], [7.342, 5.45, 16.628], [3.708, 4.437, 5.872], [0.595, 10.065, 9.782], [3.584, 1.677, 6.48], [5.994, 2.962, 17.027], [7.146, 3.866, 6.066], [0.289, 4.774, 10.305], [3.771, 9.454, 10.546], [8.521, 10.007, 9.973], [3.218, 10.106, 11.871], [5.812, 2.971, 5.835], [7.437, 2.56, 21.709], [0.811, 6.627, 25.55], [7.815, 6.626, 25.543], [4.314, 0.008, 24.072], [6.063, 2.672, 25.173], [7.814, 0.01, 24.074], [6.064, 4.143, 23.78], [9.566, 6.671, 23.587], [9.563, 2.672, 25.179], [5.067, 0.33, 17.234], [2.68, 5.809, 21.146], [1.001, 2.296, 18.357], [9.439, 9.659, 21.311], [6.065, 6.67, 23.587], [9.564, 4.143, 23.789], [6.239, 5.621, 18.306], [3.899, 7.654, 21.247], [0.04, 8.089, 20.584], [6.122, 7.69, 21.501], [7.814, 5.258, 24.07], [7.81, 3.82, 25.6], [0.816, 5.736, 21.965], [0.814, 5.26, 24.075], [0.048, 4.789, 13.582], [8.157, 7.928, 21.643], [7.759, 5.342, 21.971], [9.98, 8.234, 18.393], [2.722, 2.231, 21.471], [3.114, 1.729, 15.975], [9.547, 3.612, 12.367], [2.56, 1.423, 23.59], [2.563, 9.396, 23.789], [8.043, 3.594, 15.891], [0.834, 10.204, 21.982], [4.206, 0.125, 21.99], [0.812, 0.01, 24.076], [6.066, 1.42, 23.59], [9.531, 2.781, 21.771], [2.56, 6.674, 23.592], [1.912, 6.44, 19.377], [4.314, 5.258, 24.071], [4.545, 5.282, 21.945], [4.315, 6.625, 25.545], [9.595, 1.189, 20.599], [9.563, 9.394, 23.784], [4.314, 3.817, 25.598], [9.78, 4.248, 20.443], [6.064, 9.392, 23.783], [6.028, 0.911, 21.326], [9.026, 3.24, 17.671], [5.947, 9.404, 20.502], [0.813, 1.377, 25.55], [0.822, 7.83, 16.847], [9.502, 6.314, 21.126], [2.564, 2.672, 25.176], [4.388, 3.913, 13.091], [7.812, 9.068, 25.6], [0.81, 9.07, 25.601], [9.526, 6.372, 19.023], [5.363, 1.875, 14.571], [6.173, 4.071, 21.404], [2.562, 7.922, 25.177], [4.314, 9.067, 25.599], [0.814, 3.82, 25.603], [2.495, 3.965, 20.421], [7.814, 1.377, 25.549], [2.575, 9.496, 15.861], [4.313, 1.375, 25.544], [2.564, 4.144, 23.786], [9.563, 1.423, 23.593], [6.064, 7.92, 25.173], [9.563, 7.921, 25.173], [2.697, 0.922, 19.972], [4.762, 2.601, 21.444], [2.551, 9.285, 20.786], [1.972, 4.916, 17.078], [7.728, 0.001, 22.054], [4.545, 10.457, 14.972], [6.64, 4.225, 19.558], [8.802, 10.459, 15.247], [0.24, 9.156, 14.491], [6.68, 9.61, 14.396], [6.33, 2.704, 12.708], [0.644, 9.973, 18.764], [6.246, 6.508, 15.028], [4.378, 5.564, 15.675], [0.312, 2.148, 10.472], [6.547, 7.038, 19.684], [10.278, 0.556, 16.51], [0.592, 4.445, 18.557], [2.453, 8.809, 12.606], [5.615, 7.496, 17.183], [3.109, 6.797, 17.564], [3.174, 9.006, 18.713], [6.762, 4.342, 14.35], [8.42, 8.567, 17.063], [2.053, 7.236, 14.623], [6.646, 9.08, 18.368], [7.236, 1.108, 11.649], [9.734, 4.439, 15.272], [8.621, 9.553, 19.382], [9.5, 1.293, 18.446], [0.922, 2.7, 22.138], [4.305, 5.482, 18.563], [10.494, 8.428, 12.185], [2.295, 0.476, 17.821], [4.064, 3.499, 15.492], [7.546, 0.744, 17.182]]}, "structure_after_r2SCAN": {"cell_angstrom": [10.5, 10.5, 31.0], "elements": "Si Si Si Si O Si O O O O O O O O Si O Si O O O O Si Si O Si O Si Si O Si O Si O O Si O O Si Si O Si O O O Si O Si O O O O O O O O Si O O O Si O O O O O O Si O O O Si O O O O Hf Hf Hf O O Hf O Hf O Hf O O Hf O O Hf Hf O O Hf Hf O O Hf Hf O O O O Hf O O Hf O Hf O O Hf O O O O O O O Hf O O O O Hf Hf O O O O O Hf Hf O O O O O O O O Hf Hf O O Ce O O Ce O Ce O O Ce O Ce O O O O Ce O O Ce O O O O Ce O O O Ce O O Ce Ce Ce O", "tags": "101101010100101010011001100100000010100100011100110111110010110101011110122222222111122111122121111111221112212121212212111211212211122212122222111111111111111111111111111111111111", "positions_angstrom": [[7.086, 10.373, 10.605], [0.029, 0.477, 6.388], [3.463, 4.575, 12.203], [1.345, 0.982, 10.01], [0.359, 4.674, 5.749], [10.052, 3.446, 10.791], [9.82, 3.483, 7.771], [4.838, 7.807, 13.817], [0.684, 6.24, 7.959], [8.966, 9.57, 12.708], [0.181, 1.954, 5.737], [3.672, 9.9, 8.04], [10.388, 7.362, 10.249], [10.15, 7.222, 5.76], [4.747, 3.838, 9.722], [7.643, 7.976, 5.838], [10.344, 6.038, 9.335], [6.54, 6.491, 7.636], [8.519, 3.264, 5.468], [5.975, 10.494, 9.413], [2.072, 0.646, 11.424], [5.299, 6.483, 8.648], [2.772, 0.63, 7.439], [10.617, 6.348, 12.996], [7.495, 8.836, 12.891], [7.267, 3.893, 7.69], [9.726, 9.904, 8.909], [1.645, 8.367, 15.277], [4.418, 3.445, 8.139], [9.18, 8.419, 6.264], [9.658, 9.838, 5.589], [4.358, 3.107, 6.569], [4.987, 6.878, 5.557], [2.139, 1.494, 8.667], [6.554, 1.418, 17.489], [1.559, 10.446, 6.597], [4.174, 0.246, 12.881], [0.732, 6.16, 6.329], [6.57, 6.749, 6.048], [5.248, 7.99, 9.181], [3.713, 6.039, 6.22], [9.44, 8.628, 7.884], [3.912, 6.239, 7.824], [5.709, 2.902, 10.584], [4.713, 9.488, 9.218], [6.858, 1.192, 19.065], [8.556, 4.02, 8.645], [9.779, 0.637, 7.833], [6.643, 9.1, 11.54], [8.426, 1.995, 14.475], [2.232, 6.563, 5.827], [3.39, 4.021, 10.672], [5.443, 5.335, 9.744], [3.326, 6.212, 12.17], [8.57, 3.308, 10.092], [3.404, 7.409, 13.251], [7.074, 5.351, 5.397], [8.817, 5.601, 8.968], [7.836, 7.286, 13.153], [9.993, 3.36, 6.16], [2.274, 4.013, 13.186], [7.764, 5.461, 16.437], [3.708, 4.437, 5.872], [0.619, 10.02, 9.732], [3.584, 1.677, 6.48], [6.406, 2.873, 16.797], [7.146, 3.866, 6.066], [0.365, 4.745, 10.23], [3.818, 9.529, 10.524], [8.516, 10.029, 9.923], [3.196, 10.069, 11.857], [5.812, 2.971, 5.835], [8.07, 2.458, 21.338], [1.436, 6.544, 25.265], [8.44, 6.543, 25.258], [4.94, -0.076, 23.788], [6.689, 2.589, 24.888], [8.439, -0.074, 23.789], [6.689, 4.06, 23.495], [10.191, 6.588, 23.302], [10.188, 2.589, 24.895], [5.365, 0.328, 17.128], [3.339, 5.547, 20.635], [1.312, 2.21, 18.077], [10.028, 9.527, 21.064], [6.69, 6.587, 23.302], [10.19, 4.06, 23.504], [6.502, 5.586, 18.022], [4.477, 7.525, 20.965], [0.591, 7.977, 20.221], [6.782, 7.51, 21.23], [8.44, 5.174, 23.785], [8.435, 3.737, 25.315], [1.474, 5.62, 21.6], [1.439, 5.176, 23.791], [0.414, 4.568, 13.644], [8.76, 7.803, 21.362], [8.359, 5.251, 21.663], [10.343, 8.104, 18.156], [3.373, 2.036, 21.214], [3.441, 1.631, 15.814], [9.793, 3.565, 12.368], [3.186, 1.34, 23.305], [3.188, 9.312, 23.504], [8.286, 3.551, 15.792], [1.436, 10.066, 21.713], [4.775, 0.052, 21.711], [1.437, -0.073, 23.791], [6.691, 1.337, 23.305], [10.185, 2.653, 21.484], [3.185, 6.591, 23.307], [2.142, 6.07, 18.924], [4.939, 5.175, 23.786], [5.18, 5.211, 21.626], [4.941, 6.541, 25.261], [10.225, 1.038, 20.338], [10.188, 9.311, 23.499], [4.94, 3.734, 25.313], [10.384, 4.106, 20.101], [6.69, 9.309, 23.498], [6.657, 0.806, 21.088], [9.305, 3.115, 17.527], [6.5, 9.276, 20.304], [1.438, 1.294, 25.266], [1.154, 7.634, 16.637], [10.156, 6.155, 20.82], [3.189, 2.588, 24.891], [4.788, 4.183, 13.046], [8.438, 8.985, 25.316], [1.436, 8.986, 25.316], [9.904, 6.235, 18.746], [5.604, 1.919, 14.309], [6.784, 3.966, 21.099], [3.188, 7.839, 24.892], [4.94, 8.984, 25.315], [1.439, 3.737, 25.318], [3.259, 3.707, 20.125], [8.439, 1.294, 25.264], [2.856, 9.396, 15.629], [4.938, 1.292, 25.26], [3.189, 4.061, 23.502], [10.188, 1.34, 23.308], [6.689, 7.837, 24.888], [10.188, 7.838, 24.888], [3.234, 0.72, 19.703], [5.4, 2.488, 21.23], [3.197, 9.113, 20.708], [2.522, 4.616, 16.541], [8.348, -0.098, 21.78], [4.888, 10.478, 14.857], [7.002, 4.194, 19.213], [9.107, 10.493, 14.984], [0.443, 8.926, 14.361], [6.938, 9.508, 14.279], [6.687, 2.848, 12.603], [0.96, 9.9, 18.299], [6.612, 6.477, 14.824], [5.041, 5.387, 15.971], [0.297, 2.095, 10.408], [7.096, 6.973, 19.323], [10.588, 0.642, 16.119], [0.787, 4.336, 18.003], [2.562, 8.68, 12.519], [5.993, 7.565, 16.889], [3.427, 6.825, 17.338], [3.467, 8.726, 18.43], [7.276, 4.452, 14.135], [8.834, 8.54, 16.82], [2.402, 7.088, 14.516], [7.068, 9.014, 18.129], [7.301, 1.077, 11.635], [10.161, 4.295, 15.362], [9.076, 9.454, 19.174], [9.851, 1.123, 18.221], [1.572, 2.593, 21.821], [4.632, 5.732, 18.698], [10.577, 8.193, 12.203], [2.681, 0.399, 17.633], [4.126, 3.544, 15.364], [7.865, 0.616, 16.864]]}, "run_times": ["melt and quench of 2 cells with the learned potential PET-MAD, 64 runs (180 atoms): 2,544 to 5,465 s each on 4 vCPUs (AMD EPYC, Intel Xeon).", "r²SCAN relaxation, 127 runs (180 atoms): 558 to 12,392 s each on 16 vCPUs (AMD EPYC, Intel Xeon).", "HSE06 single point, 4 runs (180 atoms): 775 to 987 s each on 16 vCPUs (AMD EPYC, Intel Xeon)."]}